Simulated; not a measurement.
{"formula": "CuZnTe2", "space_group": "R3m", "property": "optical response and colour of a metal", "method": {"name": "r²SCAN+rVV10", "program": "dft", "known_error": "In our tests on 21 metals, its reflectance near 633 nm missed the measured one by 4 percentage points in the median, but by 19 to 28 in copper, TiN and AuAl₂, and in an earlier test by 38 in VN."}, "notes": ["The spectrum is that of independent particles, without local fields or spin–orbit coupling. The free electrons' damping isn't calculated, but taken as 0.1 eV. The transitions between bands are smeared by 0.1 eV, and their lifetimes, which would smooth peaks and dips, are left out.", "A reflectance is a flat surface's at normal incidence, and the colour is that of its mirror reflection in daylight. They and ε are means over polarisations. The film is free-standing and has that mean ε, and the sunlight is AM1.5G. The sphere is far smaller than the wavelength, and a value for a range is a mean over photon energy. The dip is the lowest clear local minimum from 390 to 750 nm, and its place is only rough.", "r²SCAN+rVV10 puts the filled d bands of Cu too high, so any transitions from them begin too low, in a true metal by some tenths of an eV.", "The lowest plasmon is taken as the first energy at which ε₁ rises through zero with an ε₂ under 2, or under 5 if that zero is sharp. The strongest peak of energy loss can lie far higher."], "structure": {"cell": {"a": 4.186, "c": 20.709}, "sites": [["Cu", "3a", 0, 0, 0], ["Zn", "3a", 0, 0, 0.497], ["Te", "3a", 0, 0, 0.371], ["Te", "3a", 0, 0, 0.8767]], "relaxed_in": "r²SCAN+rVV10", "starting_structure": "a calculated one from the Alexandria database"}, "values": {"unscreened_plasma_energy_of_free_electrons_eV": 3.85, "least_unscreened_plasma_energy_over_polarisations_eV": 3.56, "polarisation_of_plasmon_and_onset": "across c", "lowest_plasmon_eV": 1.89, "interband_onset_eV": null, "width_of_clear_window_above_plasmon_eV": 0.98, "reflectance_percent": {"450 nm": 18, "550 nm": 8, "633 nm": 5, "650 nm": 11}, "permittivity_at_633_nm": {"ε1": 0.76, "ε2": 0.84}, "dip_in_reflectance": {"wavelength_nm": 610, "reflectance_percent": 3}, "interband_ε2": {"0.5 eV": 26, "0.75 eV": 19, "1 eV": 11, "1.25 eV": 3.8, "1.5 eV": 1.5, "2 eV": 0.57, "3 eV": 2.2, "5 eV": 13}, "colour_CIELAB": {"L*": 33, "a*": 2, "b*": -27, "C*": 27}, "sunlight_absorbed_by_an_opaque_piece_percent": 54, "daylight_through_a_10_nm_film_percent": 92, "width_of_hyperbolic_range_eV": 0.0, "absorption_of_a_small_sphere_in_water_um2_per_um3": {"400 to 700 nm": 5.5, "700 to 1350 nm": 31}, "mean_interband_ε2_from_800_to_2500_nm": 12}, "ground_state": {"method": "r²SCAN+rVV10", "program": "dft", "energy_above_hull_meV_per_atom": 44, "magnetic_order": "none"}, "notes_on_the_results": {"notes": ["The free electrons' plasma energy is 3.85 eV (4.0 across c and 3.6 along c). The plasmon is given for light polarised across c, where the crystal conducts best. With the transitions between bands, the lowest plasmon lies at 1.89 eV, where that polarisation's ε₁ rises through zero and ε₂, with the free electrons' part, is 0.77. By axis, the lowest plasmons are: 1.89 eV across c and 1.80 eV along c.", "Up to 8 eV, the mean ε₂ of the transitions between bands has local peaks of 28 at 0.6 eV and 17 at 4.8 eV. For light polarised across c, the ε₂ of the transitions between bands is already over 1 at 0.3 eV, the lowest energy that is looked at, so no onset is given. But it falls under 1 higher up. Counting only energies below 5 eV, it stays there longest from 1.64 eV, and that stretch ends at 2.86 eV. It stays under 1 from the plasmon up to 2.86 eV, which is a clear window of 0.98 eV.", "At 633 nm, depending on the polarisation, it reflects 4% across c and 6% along c, a contrast of 2 points.", "Between 0.5 and 5 eV, a small sphere of it in water absorbs with its most prominent peak at 1.61 eV, where its cross-section for each volume is 100 μm² per μm³ and ε is −3.4 + 1.5i for the polarisation that absorbs most. The sphere's plasmon needs ε₁ near −3.5 and a small ε₂.", "From 4.90 eV to 5.38 eV, ε₁ is negative for one polarisation and positive for another, and that is the widest of several such stretches. But to count as hyperbolic it has to be larger in size than ε₂ in both, and no such range is 0.05 eV wide. Within that stretch it comes nearest at 5.24 eV, where ε is 1.3 + 11i across c and −2.1 + 10i along c."]}, "run_times": {"this_property": ["r²SCAN+rVV10 single point with independent-particle optics (4 atoms, 784 k-points, 62 bands, k·p interpolation between the k-points): 74 s on 4 vCPUs (AMD EPYC)."]}}